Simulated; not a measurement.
{"formula": "NiRu2PtAl4", "space_group": "R-3m", "property": "Mössbauer parameters", "of": {"nucleus": "99Ru"}, "method": {"name": "r²SCAN", "program": "dft", "known_error": "In our tests its isomer shifts missed 11 measured ones by 0.06 mm/s on average, of a range of 1.9."}, "notes": ["The parameters are for atoms at rest. Velocities are for the γ ray of 89.4 keV. The coupling is eQVzz, for the excited level's tabulated quadrupole moment Q of +231 mb (Stone, IAEA, INDC(NDS)-0833, 2021).", "The isomer shift is against Ru metal, from the density at the nucleus by a straight line that is fitted to the measured shifts of 11 sites. Four of those are complex ions, which we calculated in salts of our own choice. We haven't compared this nucleus's calculated couplings with measured ones.", "Spin–orbit coupling is left out, which can move the gradients at and beside Pt. In our tests it moved some heavy elements' by next to nothing, and Bi's in Bi₂Se₃ by over half."], "values": {"sites": {"Ru": {"isomer_shift_mm_per_s": -0.45, "quadrupole_coupling_mm_per_s": 0.01, "Vzz_1e21_V_per_m2": 0.099, "asymmetry": 0, "Vzz_axis": "along c (towards a neighbouring Al)"}}}, "structure": {"cell": {"a": 4.192, "c": 20.569}, "sites": [["Ni", "3a", 0, 0, 0], ["Ru", "6c", 0, 0, 0.2506], ["Pt", "3b", 0, 0, 0.5], ["Al", "6c", 0, 0, 0.1218], ["Al", "6c", 0, 0, 0.3725]], "relaxed_in": "r²SCAN", "starting_structure": "a calculated one from the Alexandria database"}, "ground_state": {"method": "r²SCAN", "program": "dft", "energy_above_hull_meV_per_atom": 46, "magnetic_order": "none"}, "notes_on_the_results": {"notes": ["By Löwdin's projections, Ru's d orbitals hold 7.76 electrons, and dxy + dx²−y² − (dxz + dyz)/2 − dz² is 0.00, with z along the axis of Vzz. These counts move charge from anions to cations, so they compare only between sites with like neighbours, and to about 0.03 electron. A positive imbalance makes Vzz more positive, but uneven p orbitals, which aren't counted, often outweigh it."]}, "run_times": {"this_property": ["r²SCAN single point with electric field gradients, 2 runs (8 atoms): 8 s (2,048 k-points) and 13 s (4,000 k-points) on 16 vCPUs (AMD EPYC).", "r²SCAN single point (8 atoms, 864 k-points): 14 s on 4 vCPUs (AMD EPYC).", "Together these used 6.5 vCPU-minutes."]}}